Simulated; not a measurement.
{"formula": "V6FeIr", "space_group": "Pm-3", "property": "magnetic ground state among collinear orders", "method": {"name": "r²SCAN", "program": "dft", "known_error": "On metals of V to Ni other than oxides and halides in our tests, it told rightly whether a magnet has a net moment or is an antiferromagnet in 82 of 96, made strong magnets' net moments 14% too large on average, and gave moments to 13 of 22 that have no magnetic order. Its competing phases and elements may have used any of our builds. Put on one zero, their energies agreed within 0.13 meV per atom in nine of ten, but about one magnetic run in fifty ended in another state."}, "notes": ["The moments are spins alone, and a site's is that within a sphere whose radius is about 0.4 of its atom's shortest bond.", "The values with spin–orbit coupling rest on a further run, with no atom moved and the spins started along c. All the others leave it out.", "r²SCAN puts the magnetic metals Cr, Fe and Co too low in energy beside many of their compounds, so one that has been made can seem unstable, most of all where that element is among its competing phases.", "Plain r²SCAN's moments in the antiferromagnetic metals that we tested were about right where the measured ones are large, but 1 to 2 μB too high where those are about 2 μB or less. Plain r²SCAN also gives moments, small or large, to many metals that have no magnetic order."], "caution": "Some of these results are doubtful; see the notes after them.", "values": {"magnetic_order": "antiferromagnetic", "kind_of_order_is_decided_in_this_method": true, "net_moment_μB_per_formula_unit": 0.0, "site_moments_μB": {"Fe": [1.97, -1.97]}, "with_spin_orbit": {"sizes_of_spin_moments_μB": {"Fe": 1.97}}, "without_it_on_the_same_k_points": {"sizes_of_spin_moments_μB": {"Fe": 1.97}}, "list_of_orders": [{"order": "the ground state's order (spins opposed in all of the Fe–Fe pairs at 4.70 Å)", "energy_meV_per_magnetic_atom": -69}, {"order": "spins opposed in 1/3 of the Fe–Fe pairs at 4.70 Å", "energy_meV_per_magnetic_atom": -26}, {"order": "parallel spins on Fe (1.5 μB on Fe)", "energy_meV_per_magnetic_atom": 0}, {"order": "no moments", "energy_meV_per_magnetic_atom": 30}]}, "structure": {"cell": {"a": 4.707}, "sites": [["V", "6f", 0.2461, 0, 0.5], ["Fe", "1a", 0, 0, 0], ["Ir", "1b", 0.5, 0.5, 0.5]], "relaxed_in": "r²SCAN", "starting_structure": "a calculated one from the Open Quantum Materials Database"}, "ground_state": {"method": "r²SCAN", "program": "dft", "energy_above_hull_meV_per_atom": 3}, "notes_on_the_results": {"notes": ["By their coarse meshes of k-points, the list's energies can be several meV off.", "Spins are opposed in all of the Fe–Fe pairs at 4.71 Å and in none at 6.66 Å. The spins form alternating (111) layers, 2.7 Å apart.", "This is the lowest state found from 20 collinear starts. The list's distances and energies, per Fe, are from rougher runs with fewer k-points, on the structure relaxed from parallel spins. With the two compared states relaxed and with the full k-points, this state lies 70 meV per Fe below the state whose large Fe spins are parallel."]}}